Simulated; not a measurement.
{"formula": "PbNbVO6", "space_group": "P3", "property": "relaxed structure and formation energy", "method": {"name": "r²SCAN", "program": "dft", "known_error": "On oxides and halides in our tests, it missed measured formation enthalpies by 0.07 eV per atom and volumes by 1% on average. Its competing phases and elements may have used any of our builds. Put on one zero, their energies agreed within 0.13 meV per atom in nine of ten, but about one magnetic run in fifty ended in another state."}, "notes": ["A learned potential took the relaxation's first steps, and DFT finished it. No distortion of lower symmetry was looked for, except any that an order of spins or orbitals brings, so the crystal may be unstable against one.", "The values with spin–orbit coupling rest on a further run, with no atom moved. All the others leave it out. In our tests on four compounds of Pb, formation energies lay 0.12 eV per atom below measured enthalpies on average without the coupling, and 0.03 below with it.", "The hull is built from a list of measured and predicted phases of these elements, in the same method. Most of those were relaxed by a learned potential and then loosely by DFT, which in a few left the potential's cell as it was.", "In our tests the cohesive energies of 22 transition metals missed by 0.4 eV per atom on average, and a compound carries its elements' errors in proportion.", "Without spin–orbit coupling, which lowers free atoms of Tl, Pb, Bi and Po, the cohesive energy is too high.", "A label such as O1 counts that element's sites, in the structure's order.", "The formation energy is relative to fcc Pb, bcc Nb, bcc V and O₂ molecules.", "Our list of phases has no other structure of this formula, so none was compared.", "In our tests on thirteen oxides of pentavalent V, the gap in r²SCAN was from 13% narrower than the measured one to 30% wider, and more often wider."], "structure": {"cell": {"a": 5.177, "c": 5.33}, "sites": [["Pb", "1a", 0, 0, 0], ["Nb", "1b", "1/3", "2/3", 0.4365], ["V", "1c", "2/3", "1/3", 0.5417], ["O", "3d", 0.3804, 0.0147, 0.2839], ["O", "3d", 0.4004, 0.3897, 0.6911]], "relaxed_in": "r²SCAN", "before_relaxation": {"source": "a calculated one from the Alexandria database", "space_group": "P3", "cell": {"a": 5.252, "c": 5.388}, "sites": [["Pb", "1a", 0, 0, 0], ["Nb", "1b", "1/3", "2/3", 0.4442], ["V", "1c", "2/3", "1/3", 0.5405], ["O", "3d", 0.3823, 0.0157, 0.2885], ["O", "3d", 0.3967, 0.3859, 0.6967]]}}, "values": {"formation_energy_eV_per_atom": -2.427, "energy_above_hull_meV_per_atom": 41, "cohesive_energy_eV_per_atom": 5.87, "band_gap_eV": 2.09, "gap_is_direct": false, "least_direct_gap_eV": 2.33, "density_g_per_cm3": 6.0, "volume_Å3_per_atom": 13.74, "magnetic_order": "none", "formation_energy_with_spin_orbit_eV_per_atom": -2.388, "band_gap_with_spin_orbit_eV": 2.04, "least_direct_gap_with_spin_orbit_eV": 2.24, "dimensions_of_bonding": 3, "is_polar": true, "nearest_neighbours_Å": {"V–O": 1.74, "Nb–O": 1.88, "Pb–O": 2.45}, "neighbours": {"Pb": "6 O (3 at 2.45 and 3 at 2.63 Å) [PbO₆ octahedron, angles 85 to 96°]", "Nb": "6 O (3 at 1.88 and 3 at 2.13 Å) [NbO₆ octahedron, uneven bonds, angles 76 to 103°]", "V": "6 O (3 at 1.74 and 3 at 2.09 Å) [VO₆ octahedron, uneven bonds, angles 80 to 101°]", "O1": "1 Nb at 1.88 Å, 1 V at 2.09 Å (Nb–O–V 100°) and 1 Pb at 2.45 Å", "O2": "1 V at 1.74 Å, 1 Nb at 2.13 Å (V–O–Nb 103°) and 1 Pb at 2.63 Å"}, "shortest_distances_of_other_pairs_Å": {"Nb–V": 3.04, "Pb–Nb": 3.79, "Pb–V": 3.86}, "lowest_mixture_of_other_formulas": [{"formula": "Pb2V2O7", "space_group": "P2_1/c", "share_of_atoms": 0.407, "formation_energy_eV_per_atom": -2.194, "structure_is_from": "the Materials Project"}, {"formula": "PbNb2O6", "space_group": "C2/c", "share_of_atoms": 0.333, "formation_energy_eV_per_atom": -2.607, "structure_is_by_analogy": true}, {"formula": "NbVO5", "space_group": "P2_1/c", "share_of_atoms": 0.259, "formation_energy_eV_per_atom": -2.718, "structure_is_from": "the Materials Project"}], "energy_above_that_mixture_meV_per_atom": 41}, "notes_on_the_results": {"notes": ["Through its 6 O, Pb shares corners with 6 Nb and 6 V. Through its 6 O, Nb shares edges with 3 V, and corners with 6 Pb. Through its 6 O, V shares edges with 3 Nb, and corners with 6 Pb.", "No moments survive from a start with parallel spins.", "The band gap is indirect, from A to L. The least direct gap lies at a point near k = (0, 0, 0.46). Here k is in the reciprocal axes of the conventional cell."]}, "run_times": {"relaxation_and_ground_state": ["The learned potential PET-OMat, first guess at the structure, which DFT may not use (9 atoms): 8 s on 4 vCPUs (AMD EPYC).", "r²SCAN single point, 2 runs (9 atoms): 7 s (4×4×4 k-mesh) and 18 s (81 k-points, spin-polarised) on 4 vCPUs (Intel Xeon).", "r²SCAN relaxation (9 atoms, 81 k-points, 10 steps): 22 s on 4 vCPUs (Intel Xeon).", "r²SCAN relaxation (9 atoms, 7×7×7 k-mesh, 2 steps): 11 s on 16 vCPUs (Intel Xeon).", "r²SCAN single point with band energies, 3 runs (9 atoms, 81 k-points): from 10 s (bands at 14 k-points) to 16 s (bands at 92 k-points) on 4 vCPUs (Intel Xeon), summing to 38 s.", "r²SCAN+SOC single point with band energies (9 atoms, 4×4×4 k-mesh, bands at 10 k-points): 17 s on 4 vCPUs (Intel Xeon).", "Together these used 10 vCPU-minutes."]}}